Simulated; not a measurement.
{"film": "Rh", "face": "Rh(111)", "precursor": "RhCl3", "co_reactants": ["N2H4"], "about": "A calculated cycle of thermal atomic layer deposition (ALD), in growth on one face of the film itself, so it says nothing of nucleation on another material. Its values are calculated, and use a measurement only where they say so. The precursor and the process may never have been tried, and volatility wasn't calculated. * marks an adsorbed species, (g) a gas and (s) a solid. Formulas show which atoms are joined, and no multiple bonds.", "caveat": "In rev-vdW-DF2's tests of this slab with Cl, CO and an adatom, a finer k-mesh than the energies' moved an energy of adsorption by up to 0.01 eV (0.6%), a wider cell (where the site was the same) by 0.04 eV (2.1%), and more held layers by 0.06 eV (3.0%), where the percentages are of those energies' mean size. The clean slab has no moment in rev-vdW-DF2, but r²SCAN+rVV10 has a magnetic state that is 3 meV an atom lower, which isn't used.", "series": ["Thermal ALD on Rh(111) with N2H4, in which the metal's precursor changes", "Thermal ALD on Rh(111) from RhCl3, in which the co-reactant changes", "Thermal ALD from RhCl3 and N2H4, in which the film or its face changes"], "conditions": "RhCl3 at 10 Pa for 2 s, then N2H4 at 100 Pa for 10 s, each followed by 5 s in vacuum. Single RhCl3 units are in equilibrium with larger molecules, which are taken to land as such units with no barrier.", "method": {"slab": "The slab was cut from the crystal at rev-vdW-DF2's lattice (a = 3.811 Å), and is 6.6 Å thick, with its lowest 50% of atoms held.", "dft": "Plane-wave PAW DFT in our DFT code. Each adsorbed fragment and each step was calculated alone on a slab about 11 to 14 Å wide. Learned potentials proposed poses and paths, and rev-vdW-DF2 gave the structures and the adsorbates' harmonic vibrations. r²SCAN+rVV10, optB88-vdW and RPBE are single points on those. optB88-vdW is close kin to rev-vdW-DF2, so their agreement shows little. RPBE has no dispersion, and can leave a molecule unbound on those structures, which acts as a false barrier to its landing, so its kinetics means little for bulky precursors.", "network": "The steps were listed by rule: the loss of each ligand, the scissions of small fragments, chosen transfers of H and of ligands, and the ways to volatile products. A step outside that list may be faster. A metal complex or silane that any of our cycles doses is taken only in the pose in which it lands, even where a step makes it on the face. Some have a form that is lower by 0.2 to about 2 eV, so such a step can be far too slow.", "rates": "Harmonic transition-state theory, on the adsorbates' own modes less a saddle's lowest, with those under 50 cm⁻¹ raised to that, and ideal gases with their full entropy. There's no tunnelling, and equivalent paths count once. Diffusion and a molecule's landing in its adsorbed state are assumed to have no barrier. An atom joins or leaves a solid, with no barrier, as a bare adatom. On a flat face a lone one usually lies well above the solid, so the last ligand may leave more easily at a real step or island. A metal atom can also do so with one of the face's O, as at a kink, and in a further run with one halogen. Either can give etching, which may or may not be real. Where DFT's layers of a compound film's own elements, or of Al or Zn, gather into islands, atoms also pass straight between those and the solids, which can speed etching as well as growth, though a step's values are a lone adatom's. Other atoms first have to leave theirs.", "simulation": "Our own mean-field rate equations, with 15 sites a nm² and nothing fitted to measurements, ran from the clean face for up to 100 cycles. Residues can go on building up for thousands, so even a growth that isn't marked as still changing may later fall, or stop. By-products never return, one with a metal, Si or B but no C or H leaves no faster than its vapour pressure in that functional allows (where it isn't also a reactant, and the calculated solids and 100 Pa of O2 can make it up; RPBE's is often many powers of ten above the others', and can give false etching), and the face keeps its structure. In a cycle, residues stay on top and block the face, and a solid that their chemical potentials favour is only noted. The precursor was also run by itself, on the steps that all its cycles on this face share, and once more with its metal's carbides, nitrides, oxides and phosphides free to grow and one atomic layer of the film within reach. Any carbon of its own can also become graphite, with no barrier, in a third such run, and in no other. In those three its own O, and its N except on a nitride, are crowded as its other fragments are. No other solid has a surface of its own, so the model can miss the growth of an oxide that ends a real window. The cycles ended sooner only where they repeated exactly, or were very slow to integrate. Any others are marked as still changing if their deposit varied by over 5% plus 0.005 atoms a nm² in the last 30, unless they swing. A swing's mean can depend on the time steps. Bare foreign adatoms that are under 1e-20 a site name no solid, unless the face also holds islands of them, or bare carbon chains.", "crowding": "A fragment's binding weakens as in DFT's layers of it, or of one with the same two or more atoms other than H, and steeply beyond the densest, which a small cell can make too sharp for a large ligand. Any other, and NH3, is raised by the layer's spreading pressure times its van der Waals footprint, and if it's volatile by at most its binding. Any attraction in DFT's layers is left out, unless single atoms gather into islands. A gas with a calculated vapour pressure counts as volatile above 1e-4 Pa, a sharp switch that can itself start or stop the growth. Only this cycle's own layers lend their curves, so another cycle on this face may crowd the same fragment differently. A molecule that may lie on top of the layer takes almost no room, so one that evaporates slowly can pile up past a layer. A metal complex's saddle is raised as its reactants are, and any other by the mean of its two sides. There are no hydrogen bonds between unlike species, so NH3 and H2O are hindered too much. In 5678 of our rev-vdW-DF2 calculations of a fragment or a saddle in a layer of another, made after this rule was chosen, the mean rise was 0.52 eV, and 0.80 eV by this rule, whose mean error was 0.50 eV (77% of the rises' mean size). 40% of those layers were of O, CO, Cl or F, and 75% on pure metals. A full layer can jam, since a step's products need their whole size in it, which can give a false lack of growth. Growth can be very sensitive to those sizes: making one residue 7% smaller cut one cycle's a hundredfold, and giving fragments that differ only in H their own sizes, in place of one, moved some onsets by over 200 K, in several functionals alike. The model also assumes that H crowds only H, that bare metal atoms crowd only each other, that a co-reactant's own O, N, halogen, Si, B, Al or Zn species crowd only each other (but for O beside a halide or oxide precursor), and that all the rest crowd each other. In DFT's layers those groups do crowd each other. The assumption stands in for a real layer's defects and for reactions on top of it, so the groups' amounts can add up to more than a real face holds. One further run has a single group."}, "checks_against_measurements": ["This model missed our pass mark against published processes (70% of each outcome right, and temperatures within 50 K, better than guessing their median and 75% in order). So did an earlier version, whose cases guided its changes. It ran at its own doses, on flat faces, and is fitted to no case, but wasn't built blind to any. Growth counted, self-limited or not, at any temperature that the paper tried, unless one foreign solid stayed favoured. The figures are rev-vdW-DF2's. Its new cases are too few for a pass. Of 6 processes that grew the metal, it grew it in 3, but all of those are just old cases with one more dose. In 6 that grew an oxide or a nitride, it grew no metal, but nothing else either. For 7 precursors, its temperatures of decomposition were a mean 219 K from the published ones (42% of the absolute temperature; +162 K with its sign), or 120 K (23%; +40 K) if their carbon can become graphite, against 85 K for guessing their median. Many of the published ones are only upper bounds, and one is disputed. On the old cases, which are no test of the changes, it grew the metal in 19 of the 24 that did (RPBE in 4, and rev-vdW-DF2 in 2 if every adsorbate crowds every other), and wrongly in 3 of the 11 that didn't. It was off by 78 K (16%; +58 K) in 18 lowest reported temperatures of growth, against 47 K for guessing, and by 267 K (50%; +255 K) in 8 of decomposition, or 126 K (24%; +37 K) with graphite, against 86 K. Temperatures outside 50 to 650 °C count as those ends, and without graphite 9 of the 15 precursors didn't decompose below 650 °C. Most of the processes that grew the metal burn the ligands of Ru, Rh or Ir, and none confirms the model's growth from a chloride, or of a silicide or an aluminide.", "Against the tabulated enthalpies of 26 whole reactions of 12 precursors (halides, carbonyls and RuO₄), for each molecule of precursor, the mean absolute error was 1.57 eV (47% of the mean size) in rev-vdW-DF2, 1.59 (47%) in r²SCAN+rVV10, 1.94 (57%) in optB88-vdW and 1.76 (52%) in RPBE. Every one was too far uphill in every method, so the methods' spread doesn't show this error. VASP repeated three of them in all but RPBE, and was a further 0.05 to 0.36 eV uphill (2% to 13% of the error). In rev-vdW-DF2, 93 differences between them of over 0.3 eV (5.1 on average) were 15% off, and 95% had the right sign. So rev-vdW-DF2 missed our pass mark (0.5 eV and 15%). For 3 that burn two precursors' ligands, the mean absolute error was 5.53 eV (8.9% of the mean size) in rev-vdW-DF2, 4.46 (7.1%) in r²SCAN+rVV10, 5.67 (9.1%) in optB88-vdW and 4.88 (7.8%) in RPBE. So rev-vdW-DF2 missed our pass mark (the same).", "Against 15 barriers of small molecules on Ru, Rh, Ir and NiAl, derived from measurements (three are those of functionals that match molecular beams, one of them RPBE), the mean absolute error was 0.41 eV (46% of the mean size) in rev-vdW-DF2, 0.50 (55%) in r²SCAN+rVV10, 0.35 (39%) in optB88-vdW and 0.16 (18%) in RPBE. On average rev-vdW-DF2 put the 7 from the gas 0.56 eV (77%) too low, the 5 splittings on the surface 0.29 eV (31%) too low and the 3 recombinations 0.28 eV (22%) too high. In rev-vdW-DF2, 29 differences between them of over 0.2 eV (0.87 on average) were 58% off, and 86% had the right sign. So rev-vdW-DF2 missed our pass mark (0.2 eV and 25%, with differences under 50% off and 85% right in sign). RPBE met it. Trends between faces are barely tested. No measured case had a halogen, a precursor or a large ligand, or was on Mo or a silicide.", "Against 9 binding energies of H, O and small molecules on Ru, Rh and Ir, derived from measurements, the mean absolute error was 0.33 eV (29% of the mean size) in rev-vdW-DF2, 0.49 (43%) in r²SCAN+rVV10, 0.33 (29%) in optB88-vdW and 0.29 (25%) in RPBE. In rev-vdW-DF2, all of them were too strong. RPBE's error is mostly that of NH₃ and two alkanes, which it binds too weakly or not at all. In rev-vdW-DF2, 7 differences between them of over 0.2 eV (0.61 on average) were 25% off, and 100% had the right sign. So rev-vdW-DF2 missed our pass mark (0.2 eV and 25%, with differences under 50% off and 85% right in sign). Trends between faces are barely tested. No measured case had a halogen, a precursor or a large ligand, or was on Mo or a compound."], "this_network": {"fragments": 19, "steps": {"with a saddle": 23, "with no saddle on their lowest proposed path": 1, "with an estimated top": 3, "dropped, since a fragment of theirs falls apart by itself": 1, "left out for want of a value": 1}, "layers": 6, "left_out": ["NH3* + Cl* → NH2* + HCl*"]}, "how_steps_are_given": "Each functional's list is the reaction energy and the barrier (electronic, in eV), and log10 of the rate constant per second at 200, 300 and 400 °C. All are for the bare face, and count from reactants that lie apart, so crowding changes them. A rate is the constant times each reactant's coverage, and a landing's is for one site at its dose's pressure. The bonds and the prefactor are rev-vdW-DF2's, and the prefactor goes with the electronic barrier at 300 °C. The lists of fastest steps rank only scissions, chosen transfers and desorption, and not additions or most other reverse steps, which may be faster.", "cycle": {"simulation": "rev-vdW-DF2's at 225 °C", "outcome": "self-limited growth", "its last cycle's balance for each Rh atom, to two figures, without traces but with side reactions, which an endless supply of gas can make huge": "0.52 [RhCl3]2(g) + 4.8 N2H4(g) → Rh(s) + 0.045 RhCl3(g) + 0.94 Cl2(g) + 2.7 NHNH(g) + 6.5 H2(g) + 2.2 N2(g) + 1.1 HCl(g)", "doubt": "For its gases to leave at 225 °C, the model's crowding has to weaken their binding: Cl2's by at least 2.6 eV. On a real face they may stay, or react in another way.", "route": "One closed route along that cycle's net flows, for one unit of Rh. Others run beside it, so its net reaction needn't be the balance. On balance this route takes up no N2H4.", "net": {"reaction": "1/2 [RhCl3]2(g) → Rh(s) + 3/2 Cl2(g)", "electronic energy, and free energy at 200, 300 and 400 °C with each gas at 1 bar, in eV": {"rev-vdW-DF2": [0.88, 0.34, 0.24, 0.14], "r²SCAN+rVV10": [1.26, 0.71, 0.61, 0.51], "optB88-vdW": [1.01, 0.47, 0.37, 0.27], "RPBE": [1.12, 0.58, 0.48, 0.37]}, "agreement": "The functionals agree on the sign at 300 °C, where they differ by up to 0.37 eV, or 87% of its mean size.", "by_other_methods": {"about": "Enthalpy at 298 K, partly from measurement. The gases and the solid's free atoms are in each method, in Gaussians, with rev-vdW-DF2's vibrations. The atoms condense by their elements' measured enthalpies of sublimation (CRC Handbook, 2000), and a compound forms from its elements in rev-vdW-DF2. It has no spin–orbit coupling, whose lowering of a heavy atom would put deposition further downhill. No rate or simulation uses it. Against the tabulated enthalpies of 12 reductions of gaseous halides and oxides by H₂, the mean absolute error was 0.46 eV (20% of the mean size) in ωB97M-V, 0.55 (23%) in ωB97M(2) and 0.35 (15%) in CCSD(T). So ωB97M-V missed our pass mark (0.5 eV and 15%). On the 26 reactions by which the slabs' methods were checked, the mean absolute error was 0.72 eV (21% of the mean size) in ωB97M-V, 0.85 (25%) in ωB97M(2) and 0.32 (9.4%) in CCSD(T). On the 3 that burn ligands, the mean absolute error was 1.68 eV (2.7% of the mean size) in ωB97M-V, 1.68 (2.7%) in ωB97M(2) and 0.32 (2.1%) in CCSD(T) (on the 1 that gave a value). No scored case had Rh or Ir.", "enthalpy_at_25_°C_eV": {"CCSD(T)": 0.45, "ωB97M-V": 0.31, "ωB97M(2)": 0.72}}}, "doses": [{"dose": "RhCl3", "sum": "1/2 [RhCl3]2(g) + 3 Cl* → RhCl3* + 3/2 Cl2(g)", "steps": [{"step": "[RhCl3]2(g) → 2 RhCl3*", "times": "1/2", "rev-vdW-DF2": [-7.93, 0.0, 3.6, 3.5, 3.3], "r²SCAN+rVV10": [-8.68, 0.0, 3.6, 3.5, 3.4], "optB88-vdW": [-7.87, 0.0, 3.6, 3.5, 3.3], "RPBE": [-4.94, 0.0, 2.7, 0.6, -0.9]}, {"step": "2 Cl* → Cl2(g)", "times": "3/2", "note": "No minimum was found for Cl2*, whose pieces stand for it.", "rev-vdW-DF2": [4.38, 4.38, -30.0, -22.0, -16.4], "r²SCAN+rVV10": [5.01, 5.01, -36.7, -27.6, -21.2], "optB88-vdW": [4.31, 4.31, -29.2, -21.4, -15.9], "RPBE": [3.31, 3.31, -18.7, -12.7, -8.5], "log10_prefactor": 16.4}]}, {"dose": "N2H4", "sum": "RhCl3* → Rh(s) + 3 Cl*", "steps": [{"step": "RhCl3* → RhCl2* + Cl*, with no saddle by assumption", "note": "Many starts of RhCl3* fell apart as they relaxed on the learned potential PET-MAD, so the simulation lets it split and rejoin with no saddle, beside any path that has one. DFT didn't test that.", "reaction_energy_eV": {"rev-vdW-DF2": -0.32, "r²SCAN+rVV10": -0.42, "optB88-vdW": -0.25, "RPBE": -0.26}}, {"step": "RhCl2* → RhCl* + Cl*", "rev-vdW-DF2": [0.17, 0.32, 9.2, 9.8, 10.2], "r²SCAN+rVV10": [0.16, 0.32, 9.2, 9.8, 10.2], "optB88-vdW": [0.18, 0.31, 9.3, 9.9, 10.3], "RPBE": [0.17, 0.29, 9.5, 10.1, 10.5], "bonds_at_the_saddle": "Rh–Cl 3.07 Å", "log10_prefactor": 12.6}, {"step": "RhCl* → Rh* + Cl*", "rev-vdW-DF2": [-0.02, 0.23, 10.1, 10.5, 10.8], "r²SCAN+rVV10": [-0.03, 0.24, 10.0, 10.4, 10.8], "optB88-vdW": [0.03, 0.26, 9.7, 10.2, 10.6], "RPBE": [0.07, 0.32, 9.2, 9.7, 10.2], "bonds_at_the_saddle": "Rh–Cl 2.86 Å", "log10_prefactor": 12.5}, {"step": "Rh* → Rh(s)", "reaction_energy_eV": {"rev-vdW-DF2": -1.55, "r²SCAN+rVV10": -1.62, "optB88-vdW": -1.47, "RPBE": -1.36}}]}]}, "competing_reactions": {"fastest_steps_of_each_reactant_and_ligand": {"RhCl3*": [{"step": "RhCl3* → RhCl2* + Cl*, with no saddle by assumption", "values": "as above"}, {"step": "RhCl3* → RhCl2* + Cl*", "rev-vdW-DF2": [-0.32, 0.36, 7.6, 8.3, 8.8], "r²SCAN+rVV10": [-0.42, 0.28, 8.5, 9.1, 9.4], "optB88-vdW": [-0.25, 0.37, 7.6, 8.2, 8.7], "RPBE": [-0.26, 0.42, 7.0, 7.8, 8.4], "bonds_at_the_saddle": "Rh–Cl 2.40 Å", "log10_prefactor": 11.5}, {"step": "RhCl3* + H* → RhCl2* + HCl*", "note": "Its top isn't a converged saddle, but is held where a learned potential's was.", "rev-vdW-DF2": [1.2, 1.29, -0.1, 2.4, 4.1], "r²SCAN+rVV10": [1.31, 1.43, -1.6, 1.1, 3.1], "optB88-vdW": [1.18, 1.23, 0.6, 2.9, 4.6], "RPBE": [1.02, 1.02, 3.2, 5.1, 6.5], "log10_prefactor": 13.7}, {"step": "RhCl3* → RhCl3(g)", "rev-vdW-DF2": [4.92, 4.92, -34.0, -25.0, -18.8], "r²SCAN+rVV10": [5.32, 5.32, -38.2, -28.5, -21.7], "optB88-vdW": [4.88, 4.88, -33.6, -24.7, -18.5], "RPBE": [3.1, 3.1, -14.5, -9.0, -5.1], "log10_prefactor": 18.2}], "N2H4*": [{"step": "N2H4* → 2 NH2*", "rev-vdW-DF2": [-1.3, 0.39, 9.8, 10.4, 10.8], "r²SCAN+rVV10": [-1.44, 0.49, 8.8, 9.5, 10.1], "optB88-vdW": [-1.33, 0.33, 10.4, 10.9, 11.2], "RPBE": [-1.26, 0.33, 10.4, 10.9, 11.2], "bonds_at_the_saddle": "N–N 2.05 Å", "log10_prefactor": 13.8}, {"step": "N2H4* → NH2NH* + H*", "rev-vdW-DF2": [-0.4, 0.83, 5.9, 7.1, 8.0], "r²SCAN+rVV10": [-0.5, 0.88, 5.4, 6.7, 7.6], "optB88-vdW": [-0.35, 0.86, 5.7, 6.9, 7.8], "RPBE": [-0.28, 0.88, 5.5, 6.7, 7.6], "bonds_at_the_saddle": "N–H 1.57 Å", "log10_prefactor": 14.4}, {"step": "N2H4* → N2H4(g)", "rev-vdW-DF2": [1.56, 1.56, 1.1, 3.8, 5.7], "r²SCAN+rVV10": [1.76, 1.76, -1.0, 2.1, 4.2], "optB88-vdW": [1.52, 1.52, 1.6, 4.2, 6.0], "RPBE": [0.6, 0.6, 11.4, 12.3, 12.9], "log10_prefactor": 17.6}]}, "the_precursor_alone": {"about": "One dose and purge of the precursor on the clean face at 400 °C, in rev-vdW-DF2's simulation.", "gases_given_off_less_taken_up_per_nm2": {"Cl2(g)": 120, "[RhCl3]2(g)": -34, "RhCl3(g)": -18, "Cl(g)": 0.0066}, "left_on_each_nm2": {"Cl*": 7.1}, "doubt": "For its gases to leave at 400 °C, the model's crowding has to weaken their binding: Cl2's by at least 2.1 eV. On a real face they may stay, or react in another way.", "one_of_its_routes": "[RhCl3]2(g) → 2 Rh(s) + 3 Cl2(g)", "steps": [{"step": "[RhCl3]2(g) → 2 RhCl3*", "values": "as above"}, {"step": "RhCl3* → RhCl2* + Cl*, with no saddle by assumption", "times": "2", "values": "as above"}, {"step": "RhCl2* → RhCl* + Cl*", "times": "2", "values": "as above"}, {"step": "RhCl* → Rh* + Cl*", "times": "2", "values": "as above"}, {"step": "2 Cl* → Cl2(g)", "times": "3", "values": "as above"}, {"step": "Rh* → Rh(s)", "times": "2", "values": "as above"}]}, "by_thermodynamics": {"about": "Each reactant's most favourable overall reaction by itself or with the film, whatever its rate, among the calculated solids and this network's gases, by rev-vdW-DF2's free energy at 300 °C.", "RhCl3": "none", "N2H4": {"reaction": "N2H4(g) → 2 H2(g) + N2(g)", "electronic energy, and free energy at 200, 300 and 400 °C with each gas at 1 bar, in eV": {"rev-vdW-DF2": [-0.21, -1.88, -2.13, -2.38], "r²SCAN+rVV10": [-0.06, -1.73, -1.98, -2.23], "optB88-vdW": [-0.34, -2.0, -2.25, -2.51], "RPBE": [-0.4, -2.07, -2.32, -2.57]}, "agreement": "The functionals agree on the sign at 300 °C, where they differ by up to 0.34 eV, or 16% of its mean size."}}, "decomposition_in_the_gas": {"method": "Single points in Gaussian bases in our DFT code, on PBE0-D3(BJ) structures, for the single steps that a search with the learned potential OrbMol-v2 found likeliest. Saddles have transition-state theory's rates, and bonds that break without one a ceiling, from rejoining at every collision. The rates are for 10 Pa of the vapour in 100 Pa of N2, and are forward ones alone, so less is lost where the products rejoin. Surfaces, chains and routes of several steps aren't counted, and can be far faster. Against 5 measured rates of silanes' and aluminium alkyls' eliminations at high pressure, the rates were off by a mean factor of 18.1 in ωB97M-V, 19.8 in PBE0-D3(BJ) and 86.0 in r²SCAN-D4. As free-energy barriers, in ωB97M-V, 8 differences between them of over 0.2 eV (0.68 on average) were 29% off, and 100% had the right sign. So ωB97M-V missed our pass mark (tenfold, with differences under 50% off and 85% right in sign). No transition metal's rate was checked, nor the slowing at low pressure. These rates aren't in the simulation.", "RhCl3": {"fastest_at_400_°C": "RhCl3 → RhCl2 + Cl", "doubts": ["These are the rates of the route through single RhCl3 alone, and neither the vapour's rate nor a ceiling on it: at 300 °C it's mostly oligomers, which may decompose far faster by themselves.", "Some of these results are doubtful; see the notes after them."], "log10 of the calculated channels' forward rate per second at 200, 300 and 400 °C": {"ωB97M-V": [-12.2, -7.0, -3.5], "PBE0-D3(BJ)": [-12.3, -7.2, -3.6], "r²SCAN-D4": [-15.4, -9.7, -5.8], "ωB97M(2)": [-15.4, -9.7, -5.7], "CCSD(T)": [-13.5, -8.1, -4.4]}, "notes_on_the_results": {"doubts": ["The splitting of Rh2Cl6 isn't counted as decomposition. In ωB97M-V, under 0.1% of the formula units in 10 Pa are single RhCl3 at 100 °C, and 17.1% at 400 °C. The total lacks their reactions with each other, and the oligomers' own channels.", "The fastest channel, RhCl3 → RhCl2 + Cl, needs a change of spin, so its real rate may be lower by many powers of ten."]}}, "N2H4": {"fastest_at_400_°C": "N2H4 → 2 NH2", "doubts": ["The total lacks N2H4 → NHNH + H2, which has no rate but may be faster."], "log10 of a ceiling on the calculated channels' forward rate per second at 200, 300 and 400 °C": {"ωB97M-V": [-16.7, -11.6, -8.0], "PBE0-D3(BJ)": [-16.1, -11.1, -7.6], "r²SCAN-D4": [-13.5, -9.0, -5.9], "ωB97M(2)": [-16.8, -11.7, -8.1], "CCSD(T)": [-15.6, -10.7, -7.3]}}}}, "simulated_growth": {"about": "Simulated every 25 °C. Growth is the metal's atoms a nm² in the last cycle, and counts from 0.15. It's unlimited, as in chemical vapour deposition, if it's over 30 or if a dose of the precursor by itself still deposits over a quarter as much after 200 to 1,900 s of it, on the shared steps, which lack any traps or routes that this cycle's add. That deposit may then still be changing, by tenfold or more. What one reactant deposits otherwise is named at about that share, and etching is a net loss of the metal. Such rates assume an endless supply of gas. Self-limited growth needn't be saturated, since the cycle may clear the residues that stop a reactant by itself. A window is where growth is self-limited, the metal's share of the deposit is within 9 at.% of the film's, the precursor doesn't go on depositing with its residues, and no foreign solid is named. One is named only if it's favoured at the end of every dose (in unlimited growth, of the precursor's), among the elements and the incomplete set of compounds, nearly all binary, that were calculated. The face also has to hold over one atom a nm² of each of its foreign elements, even if only in whole ligands, so a solid may be favoured within a window too. Of several, the one that gains most for each of its atoms is named, though another may be more stable. All four functionals put every checked deposition from a halide, a carbonyl or RuO4 too far uphill, by about half of its enthalpy's mean size, so a lack of growth, or etching, may be false even where they agree.", "doubt": "In rev-vdW-DF2, if it is as volatile as RhI3, RhCl3's dose is over 10,000 times its vapour pressure at 50 to 575 °C, so it would probably just condense there. The model doesn't let it, so any growth there may be false. Whether rev-vdW-DF2 has a window rests on which adsorbates are assumed to crowd each other.", "rev-vdW-DF2": {"outcomes": {"50 to 150 °C": "no growth of Rh", "175 to 275 °C": "self-limited growth", "300 to 650 °C": "unlimited growth"}, "°C": [100, 150, 200, 250, 300, 350, 400], "Rh in a cycle": [0, 0.015, 3.2, 3.2, 4.0, 12, 85], "Rh from the precursor alone": [0, 0, 0.014, 0.25, 1.9, 11, 83], "at_150_°C_where_the_cycles_give_no_growth": {"left_on_each_nm2": {"N*": 8.0, "RhCl3*": 3.4}, "most_limiting_step": "Cl* + H* → HCl*, in the dose and purge of N2H4. Its barrier on the bare face is 1.52 eV. Made ten times faster both ways, it raises the growth a few cycles later from 0.015 to 0.047, the most of 20 tried that pile up no residue. Over the last 20 of 200 more cycles the mean growth is 0.047 with that haste, and 0.015 without."}}, "r²SCAN+rVV10": {"outcomes": {"50 to 175 °C": "no growth of Rh", "200 to 325 °C": "self-limited growth", "350 to 650 °C": "unlimited growth"}, "°C": [100, 150, 200, 250, 300, 350, 400], "Rh in a cycle": [0, 0, 0.92, 2.6, 3.3, 3.5, 5.3], "Rh from the precursor alone": [0, 0, 0, 0.013, 0.33, 1.6, 4.5], "at_175_°C_where_the_cycles_give_no_growth": {"left_on_each_nm2": {"N*": 7.8, "RhCl3*": 3.4, "H*": 0.26, "NH*": 0.15}, "most_limiting_step": "RhCl3* + H* → RhCl2* + HCl*, in the dose and purge of N2H4. Its barrier on the bare face is 1.43 eV. Made ten times faster both ways, it raises the growth a few cycles later from 0.013 to 0.053, the most of 22 tried that pile up no residue. Over the last 20 of 200 more cycles the mean growth is 0.053 with that haste, and 0.013 without."}}, "optB88-vdW": {"outcomes": {"50 to 175 °C": "no growth of Rh", "200 to 275 °C": "self-limited growth", "300 to 650 °C": "unlimited growth"}, "°C": [100, 150, 200, 250, 300, 350, 400], "Rh in a cycle": [0, 0.0075, 0.9, 3.1, 3.8, 9.0, 56], "Rh from the precursor alone": [0, 0, 0.0075, 0.18, 1.3, 8.2, 54], "at_175_°C_where_the_cycles_give_no_growth": {"left_on_each_nm2": {"N*": 8.0, "RhCl3*": 3.2}, "most_limiting_step": "Cl* + H* → HCl*, in the dose and purge of N2H4. Its barrier on the bare face is 1.44 eV. Made ten times faster both ways, it raises the growth a few cycles later from 0.056 to 0.22, the most of 21 tried that pile up no residue. Over the last 20 of 200 more cycles the mean growth is 0.22 with that haste, and 0.056 without."}}, "RPBE": {"outcomes": {"50 to 125 °C": "no growth of Rh", "150 to 650 °C": "unlimited growth"}, "°C": [100, 150, 200, 250, 300, 350, 400], "Rh in a cycle": [0.011, 0.83, 2.0, 5.4, 40, 240, 960], "Rh from the precursor alone": [0.0055, 0.41, 2.0, 5.4, 40, 230, 960], "earlier_cycles_that_did_grow_where_the_last_doesn't,_if_ten_or_more": {"125 °C": 13}, "at_125_°C_where_the_cycles_give_no_growth": {"left_on_each_nm2": {"N*": 6.0, "Cl*": 2.7, "RhCl3*": 1.8}, "most_limiting_step": "2 Cl* → Cl2(g), in the dose and purge of RhCl3. Its barrier on the bare face is 3.31 eV. Made ten times faster both ways, it raises the growth a few cycles later from 0.14 to 0.35, the most of 4 tried that pile up no residue. Over the last 20 of 200 more cycles the mean growth is 0.34 with that haste, and 0.14 without."}}, "rev-vdW-DF2, if every adsorbate crowds every other": {"50 to 200 °C": "no growth of Rh", "225 to 650 °C": "unlimited growth"}, "rev-vdW-DF2, if a metal atom can join or leave the film with one halogen, as at a kink": {"50 to 150 °C": "no growth of Rh", "175 to 250 °C": "self-limited growth", "275 to 650 °C": "unlimited growth"}}, "one_simulated_cycle": {"about": "Cycle 3 of rev-vdW-DF2's simulation at 225 °C, on each nm². Only the largest amounts are given.", "doses": [{"dose": "RhCl3", "gases_given_off_less_taken_up": {"Cl2(g)": 3.0, "[RhCl3]2(g)": -1.7, "RhCl3(g)": 0.14, "N2(g)": 0.02}, "left_after_its_purge": {"N*": 7.9, "RhCl3*": 3.1, "Cl*": 0.26}}, {"dose": "N2H4", "gases_given_off_less_taken_up": {"H2(g)": 21, "N2H4(g)": -15, "NHNH(g)": 8.5, "N2(g)": 6.9, "HCl(g)": 3.6}, "left_after_its_purge": {"N*": 7.9, "Cl*": 6.0}}]}, "simulated_window_up_to_400_°C": {"rev-vdW-DF2": "175 to 275 °C", "r²SCAN+rVV10": "200 to 325 °C", "optB88-vdW": "200 to 275 °C", "RPBE": "none", "agreement": "The functionals disagree on whether there is one.", "rev-vdW-DF2, if every adsorbate crowds every other": "none", "rev-vdW-DF2, if the steps whose tops weren't found have no barrier": "175 to 275 °C", "rev-vdW-DF2, if a metal atom can join or leave the film with one halogen, as at a kink": "175 to 250 °C"}}